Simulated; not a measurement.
{"formula": "Ba3Cu2Sn7", "space_group": "Cmmm", "property": "plasma frequency and Fermi velocity", "method": {"name": "r²SCAN", "program": "The DFT code and BoltzTraP2 26.3.1", "known_error": "In our tests on 28 metals, its plasma frequencies missed the measured ones by 13% in the median and were mostly too high, most of all in the magnets Fe and FeSn, at 1.7 and 2.6 times the measured."}, "notes": ["BoltzTraP2 interpolated the bands from 14814 irreducible k-points. The sums over the Fermi surface are at 300 K, without spin–orbit coupling. The plasma frequency is Drude's, unscreened. All electrons are taken to have one mean free path λ, which isn't calculated. Correlations that make electrons heavier are left out."], "structure": {"cell": {"a": 4.77, "b": 29.089, "c": 4.927}, "sites": [["Ba", "2a", 0, 0, 0], ["Ba", "4j", 0, 0.3174, 0.5], ["Cu", "4i", 0, 0.1296, 0], ["Sn", "2c", 0.5, 0, 0.5], ["Sn", "4i", 0, 0.2208, 0], ["Sn", "4i", 0, 0.4118, 0], ["Sn", "4j", 0, 0.0867, 0.5]], "relaxed_in": "r²SCAN", "starting_structure": "a calculated one from the Alexandria database"}, "values": {"plasma_frequency_eV": 3.4, "rms_fermi_velocity_1e5_m_per_s": 5.52, "resistivity_times_mean_free_path_1e-16_ohm_m2": 25.5, "lowest_plasma_frequency_eV": 2.36, "highest_plasma_frequency_eV": 3.97, "resistivity_times_mean_free_path_along_best_axis_1e-16_ohm_m2": 19.7, "resistivity_times_mean_free_path_along_worst_axis_1e-16_ohm_m2": 46.2}, "ground_state": {"method": "r²SCAN", "program": "dft", "energy_above_hull_meV_per_atom": 89, "magnetic_order": "none"}, "notes_on_the_results": {"notes": ["The plasma frequency is 3.97 eV along a, 3.66 along c and 2.36 along b, with a root mean square of 3.40. On their own k-mesh, these sums have 0.41 states per eV and atom at the Fermi level.", "The resistivity times λ is 19.7 × 10⁻¹⁶ Ω m² along a, 22.2 along c and 46.2 along b, with a harmonic mean of 25.5."]}, "run_times": {"this_property": ["r²SCAN single point with band energies, 26 runs (12 atoms, 160 k-points): from 14 s (bands at 60 k-points) to 2.4 min (bands at 1,482 k-points) on 16 vCPUs (Intel Xeon), summing to 33 min.", "BoltzTraP2, band interpolation and Boltzmann transport, 5 runs (12 atoms, 8 bands): from 2 s (60 irreducible k-points) to 24 s (2,035 irreducible k-points) on 4 vCPUs (AMD EPYC), summing to 38 s.", "BoltzTraP2, band interpolation and Boltzmann transport, 2 runs (12 atoms, 8 bands): 1.8 min (5,484 irreducible k-points) and 16 min (14,814 irreducible k-points) on 32 vCPUs.", "Together these used 18 vCPU-hours."]}}